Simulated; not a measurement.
{"formula": "Sc2MgPt4Zn", "space_group": "R-3m", "property": "orbital make-up of the electronic states", "method": {"name": "r²SCAN, with Löwdin's projections of the states", "program": "our DFT code", "known_error": "In our tests on 61 crystals, our DFT code and VASP agreed within 0.05 eV on a centre and 1 point on a share nine times in ten, but another choice of orbitals often changes a share by 10 to 60% of itself, and typically moves a centre by 0.1 eV, or by 0.3 for an early metal's d and 0.7 for a metal's p."}, "notes": ["Our DFT code projects the states on free atoms' orbitals, made orthogonal by Löwdin's method, and our own script averages over energy, so counts and shares are approximate.", "A shell's centre is the mean energy of the middle 80% of its filled states, over all its element's atoms, and its marks are the means around their 10% and 90% points. Its count includes its share of the bonds, so a formally empty shell has one too.", "In our tests against measurement (in arXiv:1505.05245 and arXiv:2007.11150), r²SCAN put the d states of Zn and Cd 1.6 to 3.2 eV too high.", "Energies are from the Fermi level, and states are counted down to −12 eV, or −17 for Sc 3d and Zn 3d. A shell may have gaps between its marks, so its centre is a mean and needn't be a level. Weight in a distant band can pull a mark far out, and the centre too.", "Densities of states are of both spins, and are converged to about 5%, except beside narrow peaks and in dips. Those at the Fermi level are averaged over about 0.1 eV, so beside a steep edge they take in its tail.", "The d shell of Sc is wide enough to take in part of the neighbours' states, so its weight in the filled states and at the Fermi level can be too high.", "These states are calculated without spin–orbit coupling, which would split Pt 5d."], "caution": "Some of these results are doubtful; see the notes after them.", "values": {"filled_shells": {"Sc 3d": {"electrons_per_atom": 1.9, "centre_eV": -3.2, "lower_mark_eV": -5.6, "upper_mark_eV": -0.5}, "Pt 5d": {"electrons_per_atom": 9.2, "centre_eV": -3.56, "lower_mark_eV": -5.1, "upper_mark_eV": -2.1}, "Zn 3d": {"electrons_per_atom": 10.0, "centre_eV": -7.4, "lower_mark_eV": -7.5, "upper_mark_eV": -6.7}}, "states_at_the_fermi_level_per_eV_per_atom": 0.45, "mean_states_per_eV_per_atom_in_ranges_from_the_fermi_level": {"−1.5 to 0 eV": 0.35, "−0.3 to 0 eV": 0.49, "0 to 0.3 eV": 0.44, "0 to 1.5 eV": 0.46}, "shares_at_the_fermi_level_percent": {"Pt 5d": 30, "Sc 3d": 30, "the rest": 40}, "states_at_the_fermi_level_per_eV_per_atom_of_its_element": {"Sc 3d": 0.54, "Pt 5d": 0.27, "Zn 3d": 0.006}}, "structure": {"cell": {"a": 4.513, "c": 22.107}, "sites": [["Sc", "6c", 0, 0, 0.2485], ["Mg", "3a", 0, 0, 0], ["Pt", "6c", 0, 0, 0.1251], ["Pt", "6c", 0, 0, 0.3756], ["Zn", "3b", 0, 0, 0.5]], "relaxed_in": "r²SCAN", "starting_structure": "a calculated one from the Alexandria database"}, "ground_state": {"method": "r²SCAN", "program": "our DFT code", "energy_above_hull_meV_per_atom": 40, "magnetic_order": "none"}, "notes_on_the_results": {"notes": ["Within 1.5 eV of the Fermi level the density of states, per eV and atom and averaged over about 0.1 eV, is highest (0.63) at +1.45 eV. Within 1.5 eV of the Fermi level it is lowest (0.19) at −0.70 eV.", "The rest of the states lies in shells that aren't named, such as most elements' outer s, or in no orbital, as between the atoms. At the Fermi level it is so large that the named shells are a poor description. Most metals' empty p shells aren't projected on, so their neighbours' counts and shares take in part of that weight."]}, "run_times": {"this_property": ["Our DFT code, r²SCAN single point with density of states (8 atoms, 9×9×9 k-mesh, 17×17×17 k-mesh for the density of states): 19 s on 16 vCPUs (AMD EPYC)."]}}